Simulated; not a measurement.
{"formula": "Al2O3", "space_group": "R-3c", "property": "a dopant's or impurity's charge states, levels and formation energy", "of": {"defect": "interstitial Fe"}, "series": ["Guests between the atoms in Al2O3 (R-3c)", "Fe between the atoms in different crystals"], "results": {"r²SCAN": {"method": {"name": "r²SCAN supercell at one k-point, searched from several starting structures in PBEsol, with more supplied afterwards, corrected for its size, and set against HSE06's band edges, with the energies of the states that are stable or nearly so from a larger supercell of 190 atoms", "program": "VASP 6.6.1 for the supercells and the alignment of the band edges, and our DFT code for the host's permittivities, gap in HSE06 and competing phases, with our own scripts for the search, the relaxations and the size correction", "known_error": "As it's run here, against 10 measured levels of interstitials (all in Si or Ge), this method was 0.08 eV off on average, or 7% of the gap (18% at worst), where guessing mid-gap is 27% off. Any that it didn't find in the gap (2) count as at its edge. That passed our mark. The tests of the method as it's run here weren't blind: the calculation, and our rules for which values count, were refined after results on those cases had been seen, though nothing was fitted to them. Formation energies were checked only for 8 interstitial 3d metals in Si, and were 0.43 eV (16%) from measured ones on average, and mostly too low.", "formation_energies": "They are VASP's, all lowered by 0.12 eV, which is our DFT code's difference from it on single points at a charge of +2, each with its own elements. That is because VASP's PAW files here are lighter. At a charge of +5 the shifted energy still lies about 0.31 eV above our DFT code's."}, "values": {"host_band_gap_in_HSE06_eV": 8.11, "stable_charges": [5, 4, 3, 2, 1, 0, -3, -4], "further_charges_may_be_stable": true, "transition_levels": [{"charges": "+5/+4", "above_valence_band_eV": 0.17, "below_conduction_band_eV": 7.94}, {"charges": "+4/+3", "above_valence_band_eV": 0.57, "below_conduction_band_eV": 7.54}, {"charges": "+3/+2", "above_valence_band_eV": 2.09, "below_conduction_band_eV": 6.02}, {"charges": "+2/+1", "above_valence_band_eV": 4.96, "below_conduction_band_eV": 3.15}, {"charges": "+1/0", "above_valence_band_eV": 6.53, "below_conduction_band_eV": 1.58}, {"charges": "0/-3", "above_valence_band_eV": 7.64, "below_conduction_band_eV": 0.47}, {"charges": "-3/-4", "above_valence_band_eV": 8.1, "below_conduction_band_eV": 0.01}], "formation_energy_with_fermi_level_at_valence_band_top_eV": {"+5": -5.45, "+4": -5.28, "+3": -4.71, "+2": -2.62, "+1": 2.33, "0": 8.86, "-1": 17.16, "-2": 24.16, "-3": 31.77, "-4": 39.87}, "formation_energy_with_fermi_level_in_mid_gap_eV": 5.48, "growth_for_these_energies": {"favours_the_defect": "most", "chemical_potentials_from_elements_at_0_K_eV": {"Fe": 0.0}, "in_equilibrium_with": ["elemental Fe"]}, "unpaired_electrons": {"+5": null, "+4": 2, "+3": 1, "+2": 0, "+1": 3, "0": 2, "-3": 1, "-4": 0}, "capture_of_a_carrier": {"charge_before": 3, "captures": "electron", "zero_phonon_line_eV": 6.02, "relaxation_energy_eV": 1.1, "mean_phonon_energy_meV": 91, "huang_rhys_factor": 12.0, "classical_barrier_to_nonradiative_capture_eV": 5.51, "emission_peak_if_radiative_eV": 4.92, "emission_width_at_300_K_eV": 0.77}}, "bader_charges": {"method": "Bader's partition of r²SCAN's density in our DFT code, on VASP's structures and spins, in units of e. They are usually much smaller than formal charges.", "by_the_cell's_charge": {"+5": {"guest": 1.91, "nearest_neighbours": [{"element": "O", "count": 6, "mean_charge": -1.37, "in_the_perfect_crystal": -1.73}]}, "+4": {"guest": 1.68, "nearest_neighbours": [{"element": "O", "count": 6, "mean_charge": -1.47, "in_the_perfect_crystal": -1.73}]}, "+3": {"guest": 1.43, "nearest_neighbours": [{"element": "Al", "count": 2, "mean_charge": 2.59, "in_the_perfect_crystal": 2.6}, {"element": "O", "count": 6, "mean_charge": -1.55, "in_the_perfect_crystal": -1.73}]}, "+2": {"guest": 1.03, "nearest_neighbours": [{"element": "Al", "count": 2, "mean_charge": 2.59, "in_the_perfect_crystal": 2.6}, {"element": "O", "count": 6, "mean_charge": -1.62, "in_the_perfect_crystal": -1.73}]}, "+1": {"guest": 0.65, "nearest_neighbours": [{"element": "Al", "count": 2, "mean_charge": 2.57, "in_the_perfect_crystal": 2.6}, {"element": "O", "count": 6, "mean_charge": -1.69, "in_the_perfect_crystal": -1.73}]}, "0": {"guest": 0.04, "nearest_neighbours": [{"element": "Al", "count": 2, "mean_charge": 2.54, "in_the_perfect_crystal": 2.6}, {"element": "O", "count": 6, "mean_charge": -1.72, "in_the_perfect_crystal": -1.73}]}, "−3": {"guest": -2.02, "nearest_neighbours": [{"element": "Al", "count": 4, "mean_charge": 2.45, "in_the_perfect_crystal": 2.6}, {"element": "O", "count": 3, "mean_charge": -1.68, "in_the_perfect_crystal": -1.73}]}, "−4": {"guest": -2.76, "nearest_neighbours": [{"element": "Al", "count": 6, "mean_charge": 2.48, "in_the_perfect_crystal": 2.6}, {"element": "O", "count": 3, "mean_charge": -1.68, "in_the_perfect_crystal": -1.73}]}}}, "second_code": {"method": "Our DFT code repeated the stable states in r²SCAN as single points on VASP's structures and spins, with its own PAW files and its own energies of the elements. It then searched each for a lower electronic state, with the spin free and the atoms held. The structures, the band edges, any change in a larger supercell and any hydrogen-like estimate are taken from the first calculation, so those aren't checked.", "levels_above_valence_band": {"(+5/+4)": {"VASP_eV": 0.17, "dft_eV": 0.2, "difference_as_percent_of_the_gap": 0.4}, "(+4/+3)": {"VASP_eV": 0.57, "dft_eV": 0.7, "difference_as_percent_of_the_gap": 1.6}, "(+3/+2)": {"VASP_eV": 2.09, "dft_eV": 2.23, "difference_as_percent_of_the_gap": 1.8}, "(+2/+1)": {"VASP_eV": 4.96, "dft_eV": 4.96, "difference_as_percent_of_the_gap": 0.0}, "(+1/0)": {"VASP_eV": 6.53, "dft_eV": 6.54, "difference_as_percent_of_the_gap": 0.1}, "(0/−3)": {"VASP_eV": 7.64, "dft_eV": 7.62, "difference_as_percent_of_the_gap": -0.2}, "(−3/−4)": {"VASP_eV": 8.1, "dft_eV": 8.06, "difference_as_percent_of_the_gap": -0.5}}, "formation_energy_from_the_elements_in_mid_gap": {"VASP_eV": 5.6, "dft_eV": 5.49, "difference_as_percent": -2.1}, "search_by_charge": {"+5": "It found no state more than 0.05 eV lower.", "+4": "It found no state more than 0.05 eV lower.", "+3": "It found no state more than 0.05 eV lower.", "+2": "It found no state more than 0.05 eV lower.", "+1": "It found no state more than 0.05 eV lower.", "0": "It found no state more than 0.05 eV lower.", "−3": "It found no state more than 0.05 eV lower.", "−4": "It found no state more than 0.05 eV lower."}}, "g0w0": {"method": "Our DFT code ran G₀W₀ from r²SCAN, without spin–orbit coupling, on the host's own cell, with a k-mesh of 3×3×3, and on the defect's closed shells, with the supercell's 80 sites and one k-point. A closed shell's quasiparticle gives the level with the atoms held, and our own code corrects that for the cell's size, taking its charge as a point. VASP's energy of the relaxation that follows is added where an electron leaves, and subtracted where one arrives. A level that takes several electrons at once is the mean of its steps. These levels weren't converged in the cell's size or checked against measurements, and a d or f level can depend strongly on the functional from which G₀W₀ starts.", "host's_gap_eV": 9.68, "levels": {"(+3/+2)": {"r²SCAN's_level_as_percent_of_HSE06's_gap": 26, "G₀W₀'s_level_above_its_valence_band_eV": 2.83, "as_percent_of_its_gap": 29, "steps": [{"from_charge": 2, "to_charge": 3, "G₀W₀'s_level_with_the_atoms_held_eV": 1.73, "r²SCAN's_relaxation_energy_eV": 1.07, "change_in_a_larger_supercell_eV": 0.03}]}, "(−3/−4)": {"r²SCAN's_level_as_percent_of_HSE06's_gap": 100, "G₀W₀'s_level_above_its_valence_band_eV": 8.86, "as_percent_of_its_gap": 92, "steps": [{"from_charge": -4, "to_charge": -3, "G₀W₀'s_level_with_the_atoms_held_eV": 6.85, "r²SCAN's_relaxation_energy_eV": 2.02, "change_in_a_larger_supercell_eV": -0.01}]}}}}, "HSE06": {"method": {"name": "HSE06 supercell at one k-point, with the atoms relaxed from where r²SCAN left them after a search in PBEsol, and also from where the other hybrid did, and from the structures that were supplied afterwards, and corrected for its size, with r²SCAN's changes of energy in a larger supercell of 190 atoms", "program": "Our DFT code, after the semilocal runs in VASP 6.6.1, with our own scripts for the search, the relaxations and the size correction", "known_error": "As it's run here, against 9 measured levels of interstitials (all in Si or Ge), this method was 0.13 eV off on average, or 12% of the gap (28% at worst), where guessing mid-gap is 26% off. Any that it didn't find in the gap (2) count as at its edge. That missed our pass mark, since it lacked over a fifth of the levels. It gave no value for 1 more. The tests of the method as it's run here weren't blind: the calculation, and our rules for which values count, were refined after results on those cases had been seen, though nothing was fitted to them."}, "values": {"host_band_gap_eV": 8.12, "stable_charges": [4, 3, 2, 1, 0, -2, -3], "transition_levels": [{"charges": "+4/+3", "above_valence_band_eV": 0.3, "below_conduction_band_eV": 7.82}, {"charges": "+3/+2", "above_valence_band_eV": 1.94, "below_conduction_band_eV": 6.18}, {"charges": "+2/+1", "above_valence_band_eV": 4.62, "below_conduction_band_eV": 3.5}, {"charges": "+1/0", "above_valence_band_eV": 6.73, "below_conduction_band_eV": 1.39}, {"charges": "0/-2", "above_valence_band_eV": 7.6, "below_conduction_band_eV": 0.52}, {"charges": "-2/-3", "above_valence_band_eV": 7.71, "below_conduction_band_eV": 0.41}], "capture_of_a_carrier": {"charge_before": 3, "captures": "electron", "zero_phonon_line_eV": 6.18, "relaxation_energy_eV": 1.14, "mean_phonon_energy_meV": 92, "huang_rhys_factor": 12.4, "classical_barrier_to_nonradiative_capture_eV": 5.6, "emission_peak_if_radiative_eV": 5.05, "emission_width_at_300_K_eV": 0.78}}}, "DD-RSH-CAM": {"method": {"name": "DD-RSH-CAM supercell at one k-point, with the atoms relaxed from where r²SCAN left them after a search in PBEsol, and also from where the other hybrid did, and from the structures that were supplied afterwards, and corrected for its size, with r²SCAN's changes of energy in a larger supercell of 190 atoms", "program": "Our DFT code, after the semilocal runs in VASP 6.6.1, with our own scripts for the search, the relaxations and the size correction", "known_error": "As it's run here, against 9 measured levels of interstitials (all in Si or Ge), this method was 0.23 eV off on average, or 20% of the gap (54% at worst), and mostly too high, where guessing mid-gap is 26% off. Any that it didn't find in the gap (2) count as at its edge. That missed our pass mark, since it lacked over a fifth of the levels. It gave no value for 1 more. The tests of the method as it's run here weren't blind: the calculation, and our rules for which values count, were refined after results on those cases had been seen, though nothing was fitted to them."}, "values": {"host_band_gap_eV": 9.99, "stable_charges": [5, 3, 2, 1, -1, -2, -3], "transition_levels": [{"charges": "+5/+3", "above_valence_band_eV": 0.93, "below_conduction_band_eV": 9.06}, {"charges": "+3/+2", "above_valence_band_eV": 3.27, "below_conduction_band_eV": 6.72}, {"charges": "+2/+1", "above_valence_band_eV": 6.75, "below_conduction_band_eV": 3.24}, {"charges": "+1/-1", "above_valence_band_eV": 8.93, "below_conduction_band_eV": 1.06}, {"charges": "-1/-2", "above_valence_band_eV": 9.07, "below_conduction_band_eV": 0.92}, {"charges": "-2/-3", "above_valence_band_eV": 9.64, "below_conduction_band_eV": 0.35}], "capture_of_a_carrier": {"charge_before": 3, "captures": "electron", "zero_phonon_line_eV": 6.72, "relaxation_energy_eV": 1.37, "mean_phonon_energy_meV": 93, "huang_rhys_factor": 14.6, "classical_barrier_to_nonradiative_capture_eV": 5.25, "emission_peak_if_radiative_eV": 5.35, "emission_width_at_300_K_eV": 0.86}}}}, "agreement": "The functionals r²SCAN, HSE06 and DD-RSH-CAM agree that this defect can turn positive (a donor level) or negative (an acceptor level), but not on its charges: in r²SCAN it is stable at a charge of +5, +4, +3, +2, +1, 0, −3 and −4; in HSE06 at +4, +3, +2, +1, 0, −2 and −3; in DD-RSH-CAM at +5, +3, +2, +1, −1, −2 and −3. A level counts here however deep it is, and needn't dope the crystal. Further charges may be stable in r²SCAN. Of the levels that can be compared, (+2/+1) differs most: r²SCAN, HSE06 and DD-RSH-CAM put it 61%, 57% and 68% of the way up their gaps, and differ by 11% of the gap. These results aren't independent: they share the structures that were supplied, the hybrids otherwise start from r²SCAN's structures and spins, or from each other's, and try no other charge, and r²SCAN takes HSE06's band edges. At a charge of +4 their spins differ, with a net moment of 2 μB in r²SCAN, 2 μB in HSE06 and 4 μB in DD-RSH-CAM. At a charge of +3 their spins differ, with a net moment of 1 μB in r²SCAN, 1 μB in HSE06 and 5 μB in DD-RSH-CAM. At a charge of +2 their spins differ, with a net moment of 0 μB in r²SCAN, 0 μB in HSE06 and 4 μB in DD-RSH-CAM.", "formation_energy_from_the_elements_in_mid_gap": {"about": "The guest comes from its element at 0 K, and any atom that it replaces returns to its own, so no compound limits their chemical potentials. The Fermi level is in the middle of HSE06's gap, and each method has its own lowest charge there. The elements have r²SCAN's structures and magnetic orders in each method, but for weak moments and moves worth under 0.05 eV, and any change that r²SCAN found in a larger supercell is added in each, unless the notes on HSE06 say otherwise. Unless it's noted otherwise, the r²SCAN and rev-vdW-DF2 values are VASP's, shifted by our DFT code's difference from it on single points in r²SCAN. The HSE06 value comes from the same code and supercells as its levels, with no dispersion forces. The rev-vdW-DF2 value comes from single points in VASP on r²SCAN's structures and spins, at each charge within 0.5 eV of the lowest in r²SCAN. HSE06's and rev-vdW-DF2's formation energies haven't been checked against measurements. HSE06's value rests on elemental Fe, and a hybrid is poorly suited to a magnetic metal.", "r²SCAN": {"program": "VASP, shifted towards our DFT code", "charge": 2, "energy_eV": 5.49}, "HSE06": {"program": "our DFT code", "charge": 2, "energy_eV": 5.09, "by_charge_with_fermi_level_at_valence_band_top_eV": {"+4": -5.27, "+3": -4.97, "+2": -3.03, "+1": 1.59, "0": 8.32, "−2": 23.52, "−3": 31.22}}, "rev-vdW-DF2": {"program": "VASP, shifted towards our DFT code", "charge": 2, "energy_eV": 5.64}, "agreement": {"on_the_sign": "they agree", "spread_eV": 0.55, "spread_as_percent_of_the_mean_size": 10}}, "explaining_quantities": {"about": "These are for the first supercell, and the charges that came out stable, except those whose energy is only an estimate. Each functional relaxes from the last one's structure, and stops once it's predicted to gain under 8 meV more (16 in r²SCAN, after its first step), so distances may be a few hundredths of an Å off its own minimum, or still the last one's. One k-point can split bonds that should be equal, by as much as 6% for a soft centre in a narrow gap, and so a splitting of that size doesn't show a real distortion. A guest's move off its site may be false too. Orbitals are Kohn–Sham ones at the supercell's one k-point, which misses the band edges, and count from that functional's own valence-band top with no correction for the cell's charge, so they aren't transition levels. The nearest atoms needn't all be bonded.", "host_band_edges_on_r²SCAN's_structure_with_the_mean_potentials_aligned": {"r²SCAN": {"valence_band_top_eV": 0.0, "conduction_band_bottom_eV": 7.15}, "HSE06": {"valence_band_top_eV": -0.88, "conduction_band_bottom_eV": 7.23}}, "host_static_permittivity_in_r²SCAN_principal_values": [9.4, 9.4, 11.4], "r²SCAN": {"moments_and_shares": "within VASP's atomic spheres", "by_charge": {"+5": {"is_settled": false, "no_atom_moved_in_this_functional": true, "nearest_atoms_Å": {"O": [1.73, 1.73, 1.73, 2.04, 2.04, 2.05]}, "largest_move_of_a_host_atom_Å": 1.84, "the_cell's_moment_μB": 3, "moment_on_the_guest_μB": 2.15, "highest_filled_orbital": {"eV": -0.22, "percent_on_the_guest": 0}, "lowest_empty_orbital": {"eV": 1.3, "percent_on_the_guest": 64}}, "+4": {"nearest_atoms_Å": {"O": [1.86, 1.86, 1.86, 1.86, 1.86, 1.86], "Al": [2.3, 2.3]}, "largest_move_of_a_host_atom_Å": 0.37, "the_cell's_moment_μB": 2, "moment_on_the_guest_μB": 1.75, "highest_filled_orbital": {"eV": -0.09, "percent_on_the_guest": 58}, "lowest_empty_orbital": {"eV": 1.0, "percent_on_the_guest": 80}}, "+3": {"nearest_atoms_Å": {"O": [1.89, 1.89, 1.9, 1.9, 1.91, 1.91], "Al": [2.26, 2.26]}, "largest_move_of_a_host_atom_Å": 0.34, "the_cell's_moment_μB": 1, "moment_on_the_guest_μB": 0.95, "highest_filled_orbital": {"eV": 0.98, "percent_on_the_guest": 81}, "lowest_empty_orbital": {"eV": 2.22, "percent_on_the_guest": 89}}, "+2": {"nearest_atoms_Å": {"O": [1.95, 1.95, 1.95, 1.95, 1.95, 1.95], "Al": [2.22, 2.22]}, "largest_move_of_a_host_atom_Å": 0.29, "the_cell's_moment_μB": 0, "highest_filled_orbital": {"eV": 2.21, "percent_on_the_guest": 89}, "lowest_empty_orbital": {"eV": 5.14, "percent_on_the_guest": 82}}, "+1": {"no_atom_moved_in_this_functional": true, "nearest_atoms_Å": {"O": [2.05, 2.05, 2.05, 2.05, 2.08, 2.08], "Al": [2.19, 2.19]}, "largest_move_of_a_host_atom_Å": 0.27, "the_cell's_moment_μB": 3, "moment_on_the_guest_μB": 2.75, "highest_filled_orbital": {"eV": 4.74, "percent_on_the_guest": 93}, "lowest_empty_orbital": {"eV": 5.92, "percent_on_the_guest": 93}}, "0": {"nearest_atoms_Å": {"O": [2.11, 2.12, 2.13, 2.13, 2.14, 2.14], "Al": [2.12, 2.12]}, "largest_move_of_a_host_atom_Å": 0.2, "the_cell's_moment_μB": 2, "moment_on_the_guest_μB": 1.93, "highest_filled_orbital": {"eV": 5.88, "percent_on_the_guest": 93}, "lowest_empty_orbital": {"eV": 7.88, "percent_on_the_guest": 9}}, "-3": {"nearest_atoms_Å": {"O": [1.94, 2.16, 2.22], "Al": [2.11, 2.15, 2.26, 2.29]}, "largest_move_of_a_host_atom_Å": 2.6, "the_cell's_moment_μB": 1, "moment_on_the_guest_μB": 1.15, "highest_filled_orbital": {"eV": 4.86, "percent_on_the_guest": 91}, "lowest_empty_orbital": {"eV": 7.34, "percent_on_the_guest": 80}}, "-4": {"nearest_atoms_Å": {"O": [1.95, 2.03, 2.18], "Al": [2.1, 2.12, 2.23, 2.25, 2.31, 2.38]}, "largest_move_of_a_host_atom_Å": 2.66, "the_cell's_moment_μB": 0, "highest_filled_orbital": {"eV": 4.64, "percent_on_the_guest": 84}, "lowest_empty_orbital": {"eV": 7.58, "percent_on_the_guest": 51}}}}, "HSE06": {"moments_and_shares": "Hirshfeld's and Voronoi's, in our DFT code", "by_charge": {"+4": {"nearest_atoms_Å": {"O": [1.79, 1.79, 1.79, 1.93, 1.93, 1.93]}, "largest_move_of_a_host_atom_Å": 1.89, "the_cell's_moment_μB": 2, "moment_on_the_guest_μB": 1.86, "highest_filled_orbital": {"eV": -0.25, "percent_on_the_guest": 20}, "lowest_empty_orbital": {"eV": 3.12, "percent_on_the_guest": 77}}, "+3": {"nearest_atoms_Å": {"O": [1.88, 1.88, 1.88, 1.88, 1.89, 1.89], "Al": [2.27, 2.27]}, "largest_move_of_a_host_atom_Å": 0.35, "the_cell's_moment_μB": 1, "moment_on_the_guest_μB": 0.94, "highest_filled_orbital": {"eV": 0.19, "percent_on_the_guest": 60}, "lowest_empty_orbital": {"eV": 4.25, "percent_on_the_guest": 81}}, "+2": {"nearest_atoms_Å": {"O": [1.94, 1.94, 1.94, 1.94, 1.94, 1.94], "Al": [2.23, 2.23]}, "largest_move_of_a_host_atom_Å": 0.31, "the_cell's_moment_μB": 0, "highest_filled_orbital": {"eV": 1.59, "percent_on_the_guest": 78}, "lowest_empty_orbital": {"eV": 7.26, "percent_on_the_guest": 75}}, "+1": {"nearest_atoms_Å": {"O": [2.05, 2.05, 2.06, 2.06, 2.07, 2.07], "Al": [2.19, 2.19]}, "largest_move_of_a_host_atom_Å": 0.26, "the_cell's_moment_μB": 3, "moment_on_the_guest_μB": 2.67, "highest_filled_orbital": {"eV": 4.34, "percent_on_the_guest": 83}, "lowest_empty_orbital": {"eV": 8.11, "percent_on_the_guest": 74}}, "0": {"nearest_atoms_Å": {"O": [2.11, 2.11, 2.12, 2.12, 2.12, 2.13], "Al": [2.13, 2.13]}, "largest_move_of_a_host_atom_Å": 0.21, "the_cell's_moment_μB": 2, "moment_on_the_guest_μB": 1.87, "highest_filled_orbital": {"eV": 5.81, "percent_on_the_guest": 79}, "lowest_empty_orbital": {"eV": 8.92, "percent_on_the_guest": 4}}, "-2": {"nearest_atoms_Å": {"O": [2.11, 2.12, 2.2, 2.2, 2.35], "Al": [2.13, 2.26, 2.35, 2.4]}, "largest_move_of_a_host_atom_Å": 1.37, "the_cell's_moment_μB": 2, "moment_on_the_guest_μB": 1.93, "highest_filled_orbital": {"eV": 5.27, "percent_on_the_guest": 74}, "lowest_empty_orbital": {"eV": 9.11, "percent_on_the_guest": 12}}, "-3": {"nearest_atoms_Å": {"O": [1.93, 2.16, 2.2], "Al": [2.11, 2.15, 2.26, 2.3]}, "largest_move_of_a_host_atom_Å": 2.6, "the_cell's_moment_μB": 1, "moment_on_the_guest_μB": 1.16, "highest_filled_orbital": {"eV": 4.71, "percent_on_the_guest": 64}, "lowest_empty_orbital": {"eV": 8.67, "percent_on_the_guest": 26}}}}, "DD-RSH-CAM": {"moments_and_shares": "Hirshfeld's and Voronoi's, in our DFT code", "by_charge": {"+5": {"nearest_atoms_Å": {"O": [1.77, 1.91, 1.94, 2.08, 2.09, 2.18]}, "largest_move_of_a_host_atom_Å": 1.85, "the_cell's_moment_μB": 3, "moment_on_the_guest_μB": 4.31, "highest_filled_orbital": {"eV": -0.06, "percent_on_the_guest": 4}, "lowest_empty_orbital": {"eV": 4.53, "percent_on_the_guest": 2}}, "+3": {"nearest_atoms_Å": {"O": [1.93, 1.93, 1.93, 1.93, 1.93, 1.93], "Al": [2.34, 2.34]}, "largest_move_of_a_host_atom_Å": 0.41, "the_cell's_moment_μB": 5, "moment_on_the_guest_μB": 4.25, "highest_filled_orbital": {"eV": -0.27, "percent_on_the_guest": 2}, "lowest_empty_orbital": {"eV": 6.88, "percent_on_the_guest": 72}}, "+2": {"nearest_atoms_Å": {"O": [1.99, 1.99, 1.99, 1.99, 1.99, 1.99], "Al": [2.26, 2.26]}, "largest_move_of_a_host_atom_Å": 0.33, "the_cell's_moment_μB": 4, "moment_on_the_guest_μB": 3.57, "highest_filled_orbital": {"eV": 1.49, "percent_on_the_guest": 70}, "lowest_empty_orbital": {"eV": 9.96, "percent_on_the_guest": 73}}, "+1": {"nearest_atoms_Å": {"O": [2.05, 2.05, 2.05, 2.05, 2.06, 2.06], "Al": [2.19, 2.19]}, "largest_move_of_a_host_atom_Å": 0.27, "the_cell's_moment_μB": 3, "moment_on_the_guest_μB": 2.76, "highest_filled_orbital": {"eV": 4.5, "percent_on_the_guest": 83}, "lowest_empty_orbital": {"eV": 10.85, "percent_on_the_guest": 2}}, "-1": {"nearest_atoms_Å": {"O": [2.07, 2.11, 2.11, 2.13, 2.25], "Al": [2.21, 2.3, 2.47, 2.52]}, "largest_move_of_a_host_atom_Å": 1.3, "the_cell's_moment_μB": 3, "moment_on_the_guest_μB": 2.87, "highest_filled_orbital": {"eV": 5.48, "percent_on_the_guest": 20}, "lowest_empty_orbital": {"eV": 10.77, "percent_on_the_guest": 34}}, "-2": {"nearest_atoms_Å": {"O": [2.12, 2.14, 2.19, 2.19, 2.34], "Al": [2.15, 2.33, 2.39, 2.44]}, "largest_move_of_a_host_atom_Å": 1.43, "the_cell's_moment_μB": 2, "moment_on_the_guest_μB": 2.42, "highest_filled_orbital": {"eV": 6.09, "percent_on_the_guest": 49}, "lowest_empty_orbital": {"eV": 11.02, "percent_on_the_guest": 9}}, "-3": {"nearest_atoms_Å": {"O": [1.96, 2.19, 2.29], "Al": [2.16, 2.18, 2.28, 2.32]}, "largest_move_of_a_host_atom_Å": 2.58, "the_cell's_moment_μB": 1, "moment_on_the_guest_μB": 1.9, "highest_filled_orbital": {"eV": 5.64, "percent_on_the_guest": 39}, "lowest_empty_orbital": {"eV": 10.31, "percent_on_the_guest": 20}}}}}, "structure": {"host": {"relaxed_in": "r²SCAN", "relaxed_by": "our DFT code", "cell": {"a": 4.759, "c": 12.996}, "sites": [["Al", "12c", 0, 0, 0.1481], ["O", "18e", 0.3064, 0, 0.25]], "starting_structure": "a measured one from the Crystallography Open Database"}, "defect_in_r²SCAN": {"supercell_vectors_Å": [[-4.759, -8.244, 0.0], [-9.519, 0.0, 0.0], [-4.759, -2.748, -8.664]], "the_16_nearest_atoms_from_the_guest_by_charge_Å": {"+5, not settled": [["O", 1.54, 0.05, 0.79], ["O", -0.81, 1.31, 0.78], ["O", -0.73, -1.36, 0.78], ["O", 0.72, -1.35, -1.35], ["O", -1.53, 0.05, -1.35], ["O", 0.81, 1.3, -1.35], ["Al", 0.0, 0.0, -2.39], ["Al", 0.02, -2.82, -0.11], ["Al", 2.43, 1.43, -0.11], ["Al", -2.45, 1.39, -0.11], ["Al", 2.36, -1.4, 1.66], ["Al", -2.39, -1.34, 1.67], ["Al", 0.03, 2.75, 1.67], ["O", -3.28, 0.0, 0.75], ["O", 1.65, -2.84, 0.75], ["O", 1.63, 2.84, 0.75]], "+4": [["O", -0.75, 1.33, -1.05], ["O", 0.75, -1.33, 1.05], ["O", -0.78, -1.31, -1.06], ["O", 0.78, 1.31, 1.06], ["O", 1.53, -0.02, -1.05], ["O", -1.53, 0.02, 1.05], ["Al", 0.0, 0.0, -2.3], ["Al", 0.0, 0.0, 2.3], ["Al", -0.02, 2.86, 0.25], ["Al", -2.47, -1.45, 0.25], ["Al", 2.47, 1.45, -0.25], ["Al", -2.49, 1.41, -0.25], ["Al", 0.02, -2.86, -0.25], ["Al", 2.49, -1.41, 0.25], ["O", -1.65, 2.59, 1.07], ["O", 1.42, 2.73, -1.07]], "+3": [["O", -0.74, 1.37, -1.07], ["O", 0.74, -1.37, 1.07], ["O", -0.82, -1.33, -1.07], ["O", 0.82, 1.33, 1.07], ["O", 1.58, -0.05, -1.07], ["O", -1.58, 0.05, 1.08], ["Al", 0.0, 0.0, 2.26], ["Al", 0.0, 0.0, -2.26], ["Al", -2.45, -1.43, 0.26], ["Al", 2.45, 1.43, -0.26], ["Al", 2.46, -1.4, 0.25], ["Al", -2.46, 1.4, -0.25], ["Al", -0.01, 2.84, 0.25], ["Al", 0.01, -2.84, -0.25], ["O", 1.43, 2.73, -1.07], ["O", -1.43, -2.73, 1.07]], "+2": [["O", -0.87, -1.37, -1.09], ["O", 0.87, 1.37, 1.09], ["O", 1.62, -0.07, -1.08], ["O", -0.75, 1.44, -1.09], ["O", 0.75, -1.44, 1.08], ["O", -1.63, 0.07, 1.08], ["Al", 0.0, 0.0, 2.22], ["Al", -0.01, 0.0, -2.22], ["Al", 2.44, -1.4, 0.25], ["Al", 2.43, 1.41, -0.25], ["Al", 0.01, -2.81, -0.25], ["Al", -0.01, 2.81, 0.25], ["Al", -2.44, 1.4, -0.25], ["Al", -2.43, -1.41, 0.25], ["O", 1.44, 2.74, -1.08], ["O", 3.09, 0.12, 1.08]], "+1": [["O", -0.79, 1.52, -1.13], ["O", 0.79, -1.52, 1.13], ["O", -0.93, -1.44, -1.13], ["O", 0.93, 1.44, 1.13], ["O", -1.73, 0.08, 1.15], ["O", 1.73, -0.08, -1.15], ["Al", 0.02, 0.0, -2.19], ["Al", -0.02, 0.0, 2.19], ["Al", -2.42, -1.4, 0.25], ["Al", 2.42, 1.4, -0.25], ["Al", -0.01, 2.8, 0.25], ["Al", 0.01, -2.8, -0.25], ["Al", -2.43, 1.4, -0.24], ["Al", 2.43, -1.4, 0.24], ["O", -3.09, -0.12, -1.08], ["O", 3.09, 0.12, 1.08]], "0": [["O", 0.96, 1.5, 1.14], ["Al", -0.03, -0.01, 2.12], ["O", 1.77, -0.11, -1.15], ["Al", -0.03, -0.02, -2.12], ["O", 0.79, -1.62, 1.13], ["O", -0.84, 1.58, -1.15], ["O", -1.81, 0.09, 1.13], ["O", -1.0, -1.51, -1.14], ["Al", 2.38, 1.38, -0.25], ["Al", 2.38, -1.39, 0.23], ["Al", -0.03, 2.76, 0.24], ["Al", -0.01, -2.79, -0.25], ["Al", -2.43, 1.37, -0.25], ["Al", -2.43, -1.41, 0.23], ["O", 3.08, 0.1, 1.08], ["O", 1.43, 2.73, -1.09]], "-3": [["O", -0.53, -0.84, 1.66], ["Al", -1.07, 0.83, -1.62], ["Al", 1.85, -0.63, 0.89], ["O", 0.16, -1.93, -0.95], ["O", -2.05, -0.65, -0.55], ["Al", 1.29, 1.86, 0.03], ["Al", 1.2, -0.56, -1.87], ["Al", -1.17, -2.12, 0.22], ["O", -0.14, 2.09, 1.59], ["Al", -1.06, 0.71, 2.43], ["O", -1.84, 2.22, -0.68], ["O", 2.31, 0.94, 1.66], ["O", -0.3, -0.47, -2.97], ["O", 3.02, -0.67, -0.6], ["O", 1.94, -2.5, 0.54], ["O", -2.7, 0.84, 1.56]], "-4": [["O", -0.53, -0.85, 1.68], ["O", 0.11, -1.82, -0.9], ["Al", -1.09, 1.03, -1.47], ["Al", 1.85, -0.46, 0.93], ["O", -2.06, -0.52, -0.49], ["Al", 1.13, 1.92, 0.07], ["Al", 1.18, -0.42, -1.86], ["Al", -0.82, 0.91, 1.96], ["Al", -1.2, -2.03, 0.31], ["O", -0.31, -0.34, -2.93], ["O", 2.3, 1.12, 1.71], ["O", 1.91, -2.35, 0.56], ["O", -0.12, 2.54, 1.75], ["O", 3.05, -0.5, -0.52], ["O", -1.88, 2.44, -0.62], ["O", -2.67, 1.02, 1.6]]}}}, "notes": {"on all the methods": ["Charges from +6 to −4 were calculated, in a supercell of 80 atoms whose images lie 9.5 Å apart. There, at one mean-value k-point, away from Γ, VASP relaxed 144 defect structures with PBEsol, and then, with r²SCAN, the best at each charge that the defect held. A relaxation stops, often at its first step in the second functional, once it is predicted to gain under 4 meV more in the first or 8 meV in the second (16 after its first step), and that gain is counted. One that runs out of steps may have up to 50 meV left. The size correction (after Kumagai and Oba) uses a static permittivity of 9.4 to 11.4 by axis. Of the structures in PBEsol, 76 began from random places, at charges of +4, +3, +2, +1, 0, −2 and −3. Where PBEsol left other forms near the best there, the lowest few were relaxed in r²SCAN too. Last, 15 in PBEsol began from the best structure of a nearby charge. That stage found no clearly lower state that is counted. After all that, six more structures were supplied, since other runs of ours suggested a lower state or a further stable charge. At +5, −3 and −4 there were three from a separate search of ours for the same defect, in r²SCAN and HSE06, whose moves of the atoms were copied from a wider supercell. At +4 and −4 there were two that we had relaxed from the structure that was supplied at the next charge. At +5 there was one that we had reached by relaxations, at this charge or others, from a structure that our searches by DFT had found for another guest in this crystal. Each was relaxed in r²SCAN in the first supercell and, if it was sound there, in the larger one, which decides. That lowered r²SCAN's own state by 1.02 eV at +5, 0.97 eV at −3 and 1.10 eV at −4. At +4 it gave no clearly lower state that is counted in r²SCAN. Each form that we had reached so was also tried in PBEsol at any nearby charge where it seemed promising, and only the best were supplied. Its best at +6 was so far from stable in PBEsol that it was taken no further.", "But for what was supplied, only its likeliest places and some random ones were calculated, so a lower one may have been missed.", "A guest that takes a host atom's site, and leaves that atom between the others, can count as this defect too, but the search often misses such forms. The values aren't compared with those of the two as separate defects, which may cost less.", "Only the nearest neighbours are listed, so longer bonds may be left out.", "Every value leaves out spin–orbit coupling, which in r²SCAN hardly changes the host's gap.", "The host was relaxed with its symmetry kept. On a coarser k-mesh that both codes took, VASP's gap with the supercell's PAW files differs from our DFT code's in HSE06 by −0.025 eV (−0.3%), and in DD-RSH-CAM by −0.117 eV (−1.2%). The conduction-band bottom is set by our DFT code's gap, so depths below it from VASP's cells would change by as much against VASP's own.", "DD-RSH-CAM's share of exact exchange comes from the electronic permittivity in r²SCAN, and wasn't made self-consistent. Fitted to the screening in the random-phase approximation on r²SCAN's bands, its inverse range is 1.56 Å⁻¹.", "The search can still miss a lower structure. In 91 settled defects of a random sample, twelve further random starting structures at each charge that they held lowered the least energy at some Fermi level by over 0.1 eV in 11, in r²SCAN's first supercell. The median of those falls was 0.4 eV (17% of the gap), and the largest 1.9 eV. Counting unstable charges too, 27 of 424 states fell by over 0.1 eV. This record's values include no such further random structures.", "To scale any error here, 0.1 eV is 1.2% of this crystal's gap in HSE06. The tests and other runs of ours that the methods' notes cite mostly used earlier builds of the programs."], "on r²SCAN": ["Aligned by the mean electrostatic potential, HSE06's valence-band top lies 0.88 eV below r²SCAN's, and its conduction-band bottom 0.07 eV above r²SCAN's, whose gap is 7.15 eV with the supercell's settings. Unless it is said below, a deep level stays put while those edges move, so its depth changes by that edge's shift.", "With r²SCAN, VASP also relaxed the states that are stable or nearly so in a larger supercell, of 190 atoms whose images lie 12.7 Å apart, and corrected them likewise. That changed their energies by −0.19 eV at +5, −0.12 eV at +4, −0.04 eV at +3, −0.01 eV at +2, −0.02 eV at +1, −0.06 eV at 0, −0.15 eV at −1, −0.21 eV at −2, −0.41 eV at −3 and −0.42 eV at −4. The results include those changes, while the structures and the relaxation that follows a capture are the first cell's. Any other charge takes the change of the nearest one that was repeated. Counting from the valence-band top, the first cell alone gave (+5/+4) at 0.10 eV; (+4/+3) at 0.49 eV; (+3/+2) at 2.06 eV; (+2/+1) at 4.97 eV; (+1/0) at 6.57 eV; (0/−2) at 7.73 eV; (−2/−3) at 7.80 eV; (−3/−4) at 8.11 eV. A still larger cell might move (0/−3) by up to as much again, either way.", "The level (0/−3) takes more than one electron at once (negative U), and there the charge −1 lies 0.66 eV higher and −2 lies 0.03 eV higher.", "At a charge of +2, it has 6 O at 1.95 Å and 2 Al at 2.22 Å. At a charge of +1, with three unpaired electrons and 91% of the atoms' spin on one Fe, it has 6 O at 2.06 Å and 2 Al at 2.19 Å. At a charge of +3, with one unpaired electron and 94% of the atoms' spin on one Fe, it has 6 O at 1.90 Å and 2 Al at 2.26 Å. At a charge of +4, with two unpaired electrons and 89% of the atoms' spin on one Fe, it has 6 O at 1.86 Å. At a charge of 0, with two unpaired electrons and 91% of the atoms' spin on one Fe, it has 6 O at 2.11 to 2.14 Å and 2 Al at 2.12 Å.", "At a charge of +3 the defect can capture an electron from the conduction-band bottom, which frees 6.02 eV. The atoms then move, by 0.9 amu^½ Å in mass-weighted distance, and give 1.10 eV to phonons, so the emission peaks at 4.92 eV. Of that relaxation, 0.49 eV is the correction for the cell's size, mostly for the ions' polarisation beyond it. The motion and its forces are only those within the cell. By the forces that set off that motion, the phonons' mean energy is 91 meV, and so the Huang–Rhys factor is 12. That makes the band 0.75 eV wide at half its height in the cold, and 0.77 eV at 300 K. The two states' parabolas cross 5.5 eV up, which is the classical barrier to capture without light. Any error in HSE06's gap passes into these energies. Stiff modes rule the phonons' mean energy, so the Huang–Rhys factor is a lower bound. This isn't the light of a transition within Fe's own d or f shells, which wasn't calculated. In our tests of an earlier version of this method in GaN, emission peaks were 0.15 to 0.9 eV too low, or 4 to 26% of its gap.", "Where Fe has a partly filled d or f shell, its levels are less sure, since r²SCAN misplaces such a shell. At a charge of +5 a state with one unpaired electron lay lowest in PBEsol, but had some of its charge in a band. So the one that was kept, with three unpaired electrons, may be an excited state, and that charge more stable than it seems. That near the valence-band top, and at so high a charge, (+5/+4) may not lie in the gap at all, given the error of the correction for the cell's size. That near the conduction-band bottom, and at so high a charge, (−3/−4) may not lie in the gap at all, given the error of the correction for the cell's size. At a charge of +5 the correction for the cell's size is 5.3 eV. It takes the charge as a point, and hasn't been tested here at so high a charge, so what rests on that state is less sure than usual.", "With the Fermi level less than 1.57 eV above the valence-band top its energy is below zero, so it would form until it had pushed the Fermi level back.", "The size correction reaches 5.3 eV in the first supercell, so the energy at a charge of +5, +4, +3 and −4 is less sure. The level (+5/+4) lies inside r²SCAN's own valence band, and would leave the gap if it moved with that edge to HSE06's. The level (+4/+3) lies inside r²SCAN's own valence band, and would leave the gap if it moved with that edge to HSE06's. The level (−3/−4) lies inside r²SCAN's own conduction band, and would leave the gap if it moved with that edge to HSE06's. By this method, the last hole at a charge of +5 and +4 is bound hardly more deeply, if at all, than one that traps itself in the perfect crystal, which gains 0.80 eV with its self-interaction avoided. So it may belong or pass to the host, and those charges may not be stable. Its structure at a charge of +5, −3 and −4 isn't described here, and may differ by bonds that are broken or made. HSE06 often makes so wide a gap too narrow, by a few tenths of an eV or, in the widest, by over 2 eV, so levels may lie further from one edge or both than is given, and one just inside the true gap may be missed. The edges' error also passes into the formation energies of charged states, and of those with a shallow or localised carrier.", "The chemical potentials rest on energies at 0 K in r²SCAN, by our DFT code, of the elements, the host and any competing phases, each relaxed within its symmetry and searched for lower magnetic states in small cells. Those phases were picked from lists of known and predicted crystals by earlier calculations and learned potentials' estimates, so one may have been missed. Unmeasured cells that seem to be only the host with a little of the guest weren't counted.", "At a charge of +5 it has in effect taken one Al's site in the first supercell, so the atom without a site is the host's."], "on HSE06": ["Our DFT code then relaxed the perfect cell and 25 of the defect's structures in HSE06, on the same lattice. The perfect cell's atoms hardly moved. The valence-band top and the gap of 8.12 eV are HSE06's by our DFT code for the crystal's own cell, whose atoms were relaxed likewise, but on a k-mesh and with its symmetry kept. That widened the gap by 0.01 eV.", "At each structure's end our DFT code searched for a lower electronic state, with the net spin free. The atoms were held in that search, so it can miss a state that is lower only once they have moved. For the states that count it found none more than 0.03 eV lower.", "At a charge of +5 the defect was also relaxed from the structure and spin that it has in DD-RSH-CAM, which gave a lower state than it had until then. At a charge of +3 the defect was also relaxed from the structure and spin that it has in DD-RSH-CAM, which gave no clearly lower state that it holds tightly. At a charge of −4 the defect was also relaxed from the structure and spin that it has in DD-RSH-CAM, which gave a lower state than it had until then. At a charge of +2 the defect was also relaxed from the structure and spin that it has in DD-RSH-CAM, which gave no clearly lower state that it holds tightly. At a charge of −1 the defect was also relaxed from the structure and spin that it has in DD-RSH-CAM, which gave the state that counts, whose gain on relaxing is from there. Last, this hybrid relaxed the defect straight from each supplied structure. At +5, +4, −3 and −4 that gave the state that counts, whose gain on relaxing is from there.", "With r²SCAN, VASP also relaxed the states that are stable or nearly so in a larger supercell, of 190 atoms whose images lie 12.7 Å apart, and corrected them likewise. That changed their energies by −0.19 eV at +5, −0.12 eV at +4, −0.04 eV at +3, −0.01 eV at +2, −0.02 eV at +1, −0.06 eV at 0, −0.15 eV at −1, −0.21 eV at −2, −0.41 eV at −3 and −0.42 eV at −4. HSE06 wasn't run in that cell, and its energies at those charges are given the same changes. A still larger cell might move a level by up to as much again, either way. Any other charge takes the change of the nearest one that was repeated. But the hybrid's state takes −0.06 eV at +4 instead, which is r²SCAN's change for another of its structures or spins.", "As the Fermi level rises through the gap, the defect's charge goes from +4 to +3, then +2, then +1, then 0, then −2, then −3. (+4/+3) lies 0.30 eV above the valence-band top and 7.82 eV below the conduction-band bottom. (+3/+2) lies 1.94 eV above the valence-band top and 6.18 eV below the conduction-band bottom. (+2/+1) lies 4.62 eV above the valence-band top and 3.50 eV below the conduction-band bottom. (+1/0) lies 6.73 eV above the valence-band top and 1.39 eV below the conduction-band bottom. (0/−2) lies 7.60 eV above the valence-band top and 0.52 eV below the conduction-band bottom. It takes more than one electron at once (negative U), and there the charge −1 lies 0.59 eV higher. (−2/−3) lies 7.71 eV above the valence-band top and 0.41 eV below the conduction-band bottom.", "Counting from the valence-band top, the study from r²SCAN's energies, in HSE06's gap of 8.11 eV on r²SCAN's structure, has (+5/+4) at 0.17 eV; (+4/+3) at 0.57 eV; (+3/+2) at 2.09 eV; (+2/+1) at 4.96 eV; (+1/0) at 6.53 eV; (0/−3) at 7.64 eV; (−3/−4) at 8.10 eV.", "At a charge of +2, it has 6 O at 1.94 Å and 2 Al at 2.23 Å. At a charge of +3, with one unpaired electron and 93% of the atoms' spin on one Fe, it has 6 O at 1.88 Å and 2 Al at 2.27 Å. At a charge of +1, with three unpaired electrons and 89% of the atoms' spin on one Fe, it has 6 O at 2.06 Å and 2 Al at 2.19 Å. At a charge of +4, with two unpaired electrons and 92% of the atoms' spin on one Fe, it has 6 O at 1.79 to 1.93 Å, and one Al atom has moved 1.9 Å away from it. At a charge of 0, with two unpaired electrons and 91% of the atoms' spin on one Fe, it has 6 O at 2.12 Å and 2 Al at 2.13 Å.", "At a charge of −4 it can rearrange, but the best such structure that was found misses being stable by 0.03 eV where it comes nearest: it has 3 O at 1.94 to 2.16 Å and 5 Al at 2.10 to 2.31 Å, and one O atom has moved 2.7 Å off its site.", "The defect's own relaxation in HSE06 gained 0.05 eV at +5, 0.03 eV at +4, 0.02 eV at +3, 0.01 eV at +2, 0.01 eV at +1, 0.01 eV at 0, 0.05 eV at −1, 0.03 eV at −2, 1.30 eV at −3 and 0.02 eV at −4.", "At a charge of +3 the defect can capture an electron from the conduction-band bottom, which frees 6.18 eV. The atoms then move, by 0.9 amu^½ Å in mass-weighted distance, and give 1.14 eV to phonons, so the emission peaks at 5.05 eV. Of that relaxation, 0.48 eV is the correction for the cell's size, mostly for the ions' polarisation beyond it. The motion and its forces are only those within the cell. By the forces that set off that motion, the phonons' mean energy is 92 meV, and so the Huang–Rhys factor is 12. That makes the band 0.76 eV wide at half its height in the cold, and 0.78 eV at 300 K. The two states' parabolas cross 5.6 eV up, which is the classical barrier to capture without light. Any error in HSE06's gap passes into these energies. Stiff modes rule the phonons' mean energy, so the Huang–Rhys factor is a lower bound. This isn't the light of a transition within Fe's own d or f shells, which wasn't calculated. This hybrid's light, as it's calculated here, wasn't checked against measurement.", "Where Fe has a partly filled d or f shell, its levels are less sure, since its starting structures and spins come mostly from semilocal functionals, and a hybrid too can misplace such a shell.", "In the study in r²SCAN, the last hole at a charge of +4 is bound hardly more deeply, if at all, than one that traps itself in the perfect crystal, which gains 0.80 eV with its self-interaction avoided. So it may belong or pass to the host, and that charge may not be stable. HSE06 often makes so wide a gap too narrow, by a few tenths of an eV or, in the widest, by over 2 eV, so levels may lie further from one edge or both than is given, and one just inside the true gap may be missed.", "At a charge of +4 it has in effect taken one Al's site in the first supercell, so the atom without a site is the host's."], "on DD-RSH-CAM": ["Our DFT code then relaxed the perfect cell and 22 of the defect's structures in DD-RSH-CAM, on the same lattice. The perfect cell's atoms hardly moved. The valence-band top and the gap of 9.99 eV are DD-RSH-CAM's by our DFT code for the crystal's own cell, whose atoms were relaxed likewise, but on a k-mesh and with its symmetry kept. That widened the gap by 0.01 eV. DD-RSH-CAM's share of exact exchange falls from 100% at short range to 32% at long range, which is the inverse of the crystal's electronic permittivity, and is half way between at 0.3 Å.", "At each structure's end our DFT code searched for a lower electronic state, with the net spin free. The atoms were held in that search, so it can miss a state that is lower only once they have moved. At a charge of +4 the state that counts is that search's, with four unpaired electrons, and lies 0.85 eV below the state with two unpaired electrons from which the search began, which is part of its gain on relaxing. At a charge of +3 the state that counts is that search's, with five unpaired electrons, and lies 1.25 eV below the state with one unpaired electron from which the search began, which is part of its gain on relaxing. At a charge of +2 the state that counts is that search's, with four unpaired electrons, and lies 1.13 eV below the state with no net spin from which the search began, which is part of its gain on relaxing. At a charge of −1 the state that counts is that search's, with three unpaired electrons, and lies 0.94 eV below the state with one unpaired electron from which the search began, which is part of its gain on relaxing.", "At a charge of +3 the defect was also relaxed from the structure and spin that it has in HSE06, which gave no clearly lower state that it holds tightly. At a charge of +2 the defect was also relaxed from the structure and spin that it has in HSE06, which gave no clearly lower state that it holds tightly. Last, this hybrid relaxed the defect straight from each supplied structure. At +5, +4, −3 and −4 that gave the state that counts, whose gain on relaxing is from there.", "With r²SCAN, VASP also relaxed the states that are stable or nearly so in a larger supercell, of 190 atoms whose images lie 12.7 Å apart, and corrected them likewise. That changed their energies by −0.19 eV at +5, −0.12 eV at +4, −0.04 eV at +3, −0.01 eV at +2, −0.02 eV at +1, −0.06 eV at 0, −0.15 eV at −1, −0.21 eV at −2, −0.41 eV at −3 and −0.42 eV at −4. DD-RSH-CAM wasn't run in that cell, and its energies at those charges are given the same changes. A still larger cell might move a level by up to as much again, either way. Any other charge takes the change of the nearest one that was repeated. But the hybrid's state takes −0.06 eV at +4 instead, which is r²SCAN's change for another of its structures or spins.", "As the Fermi level rises through the gap, the defect's charge goes from +5 to +3, then +2, then +1, then −1, then −2, then −3. (+5/+3) lies 0.93 eV above the valence-band top and 9.06 eV below the conduction-band bottom. It takes more than one electron at once (negative U), and there the charge +4 lies 0.13 eV higher. (+3/+2) lies 3.27 eV above the valence-band top and 6.72 eV below the conduction-band bottom. (+2/+1) lies 6.75 eV above the valence-band top and 3.24 eV below the conduction-band bottom. (+1/−1) lies 8.93 eV above the valence-band top and 1.06 eV below the conduction-band bottom. It takes more than one electron at once (negative U), and there the charge 0 lies 0.13 eV higher. (−1/−2) lies 9.07 eV above the valence-band top and 0.92 eV below the conduction-band bottom. (−2/−3) lies 9.64 eV above the valence-band top and 0.35 eV below the conduction-band bottom.", "Counting from the valence-band top, the study from r²SCAN's energies, in HSE06's gap of 8.1 eV, has (+5/+4) at 0.17 eV; (+4/+3) at 0.57 eV; (+3/+2) at 2.09 eV; (+2/+1) at 4.96 eV; (+1/0) at 6.53 eV; (0/−3) at 7.64 eV; (−3/−4) at 8.10 eV. That puts (+5/+4) 7.94 eV, (+4/+3) 7.54 eV, (+3/+2) 6.02 eV, (+2/+1) 3.15 eV, (+1/0) 1.58 eV, (0/−3) 0.47 eV and (−3/−4) 0.01 eV below HSE06's conduction-band bottom.", "At a charge of +2, with four unpaired electrons and 89% of the atoms' spin on one Fe, it has 6 O at 1.99 Å and 2 Al at 2.26 Å. At a charge of +3, with five unpaired electrons and 85% of the atoms' spin on one Fe, it has 6 O at 1.93 Å and 2 Al at 2.34 Å. At a charge of +1, with three unpaired electrons and 91% of the atoms' spin on one Fe, it has 6 O at 2.05 Å and 2 Al at 2.19 Å. At a charge of +5, with three unpaired electrons and 67% of the atoms' spin on one Fe, it has 5 O at 1.77 to 2.09 Å, and 2 Al atoms have moved 1.5 to 1.8 Å away from it. At a charge of −1, with three unpaired electrons and 91% of the atoms' spin on one Fe, it has 5 O at 2.07 to 2.25 Å and 4 Al at 2.21 to 2.52 Å, and one O atom has moved 1.3 Å away from it.", "At a charge of −4 it can rearrange, but the best such structure that was found misses being stable by 0.05 eV where it comes nearest: it has 3 O at 1.95 to 2.12 Å and 6 Al at 2.12 to 2.37 Å, and one O atom has moved 2.7 Å off its site.", "The defect's own relaxation in DD-RSH-CAM gained 1.29 eV at +5, 0.93 eV at +4, 1.32 eV at +3, 1.16 eV at +2, 0.02 eV at +1, 0.02 eV at 0, 1.24 eV at −1, 0.22 eV at −2, 1.36 eV at −3 and 0.20 eV at −4.", "At a charge of +3 the defect can capture an electron from the conduction-band bottom, which frees 6.72 eV. The atoms then move, by 1.2 amu^½ Å in mass-weighted distance, and give 1.37 eV to phonons, so the emission peaks at 5.35 eV. Of that relaxation, 0.51 eV is the correction for the cell's size, mostly for the ions' polarisation beyond it. The motion and its forces are only those within the cell. By the forces that set off that motion, the phonons' mean energy is 93 meV, and so the Huang–Rhys factor is 15. That makes the band 0.84 eV wide at half its height in the cold, and 0.86 eV at 300 K. The two states' parabolas cross 5.2 eV up, which is the classical barrier to capture without light. Any error in DD-RSH-CAM's gap passes into these energies. Stiff modes rule the phonons' mean energy, so the Huang–Rhys factor is a lower bound. This isn't the light of a transition within Fe's own d or f shells, which wasn't calculated. This hybrid's light, as it's calculated here, wasn't checked against measurement.", "Where Fe has a partly filled d or f shell, its levels are less sure, since its starting structures and spins come mostly from semilocal functionals, and a hybrid too can misplace such a shell. At a charge of +5 the correction for the cell's size is 4.6 eV. It takes the charge as a point, and hasn't been tested here at so high a charge, so what rests on that state is less sure than usual.", "In the study in r²SCAN, the last hole at a charge of +5 is bound hardly more deeply, if at all, than one that traps itself in the perfect crystal, which gains 0.80 eV with its self-interaction avoided. So it may belong or pass to the host, and that charge may not be stable. In our tests on oxides of Zn, Cd or main-group metals, DD-RSH-CAM's gap was usually wider than the measured one, in nine of them by 0.7 eV on average. So this gap may be too wide, and levels may lie nearer one edge or both than is given.", "The search can miss holes that are trapped on separate anions, and the hybrid was given a further start for them only where its notes say so, on one choice of atoms. So a state with several holes may lie lower than any here, by some tenths of an eV or more, which would move or add levels on the valence band's side.", "At a charge of +5 it has in effect taken one Al's site in the first supercell, so the atom without a site is the host's."]}, "run_times": ["HSE06 single point, with a search for lower states, in our DFT code, 2 runs (80 to 81 atoms): 80 to 145 s each on 8 vCPUs (AMD EPYC).", "HSE06 relaxation, with a search for lower states, in our DFT code, 20 runs (80 to 81 atoms): 60 to 1,642 s each on 8 vCPUs (AMD EPYC, Intel Xeon).", "HSE06 band edges of the host in our DFT code (10 atoms): 10 s on 16 vCPUs (AMD EPYC).", "HSE06 relaxation of the host's own cell in our DFT code (10 atoms): 27 s on 8 vCPUs (Intel Xeon).", "HSE06 band edges of the host in our DFT code (10 atoms): 23 s on 8 vCPUs (AMD EPYC).", "DD-RSH-CAM single point, with a search for lower states, in our DFT code, 2 runs (80 to 81 atoms): 190 to 797 s each on 8 vCPUs (AMD EPYC).", "DD-RSH-CAM relaxation, with a search for lower states, in our DFT code, 17 runs (80 to 81 atoms): 142 to 6,060 s each on 8 vCPUs (AMD EPYC, Intel Xeon).", "DD-RSH-CAM band edges of the host in our DFT code (10 atoms): 16 s on 16 vCPUs (AMD EPYC).", "DD-RSH-CAM relaxation of the host's own cell in our DFT code (10 atoms): 128 s on 8 vCPUs (Intel Xeon).", "DD-RSH-CAM band edges of the host in our DFT code (10 atoms): 110 s on 8 vCPUs (Intel Xeon).", "HSE06 relaxation, with a search for lower states, in our DFT code, 7 runs (80 to 81 atoms): 15 to 29 s each on one H100.", "DD-RSH-CAM relaxation, with a search for lower states, in our DFT code, 7 runs (80 to 81 atoms): 18 to 105 s each on one H100.", "HSE06 single point of a reference in our DFT code (1 atoms): 72 s on 8 vCPUs (AMD EPYC).", "r²SCAN single point, with a search for lower states, in our DFT code, 9 runs (80 to 81 atoms): 42 to 289 s each on 8 vCPUs (AMD EPYC, AMD EPYC 9755, Intel Xeon).", "r²SCAN single point of a reference in our DFT code (1 atoms): 8 s on 8 vCPUs (AMD EPYC).", "G₀W₀ of the host in our DFT code (10 atoms): 29 s on 16 vCPUs (Intel Xeon).", "G₀W₀ of a doped supercell in our DFT code, 2 runs (81 atoms): 30 to 46 s each on 16 vCPUs (AMD EPYC, Intel Xeon)."]}